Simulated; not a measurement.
{"formula": "VIrZn2", "space_group": "F-43m", "property": "orbital make-up of the electronic states", "method": {"name": "r²SCAN, with Löwdin's projections of the states", "program": "our DFT code", "known_error": "In our tests on 61 crystals, our DFT code and VASP agreed within 0.05 eV on a centre and 1 point on a share nine times in ten, but another choice of orbitals often changes a share by 10 to 60% of itself, and typically moves a centre by 0.1 eV, or by 0.3 for an early metal's d and 0.7 for a metal's p."}, "notes": ["Our DFT code projects the states on free atoms' orbitals, made orthogonal by Löwdin's method, and our own script averages over energy, so counts and shares are approximate.", "A shell's centre is the mean energy of the middle 80% of its filled states, over all its element's atoms, and its marks are the means around their 10% and 90% points. Its count includes its share of the bonds, so a formally empty shell has one too.", "In our tests against measurement (in arXiv:1505.05245 and arXiv:2007.11150), r²SCAN put the d states of Zn and Cd 1.6 to 3.2 eV too high.", "Energies are from the valence-band top, and states are counted down to −12 eV, or −17 for V 3d and Zn 3d. A shell may have gaps between its marks, so its centre is a mean and needn't be a level. Weight in a distant band can pull a mark far out, and the centre too.", "The shares of the highest filled and the lowest empty state are means over any states that are degenerate with them. Those within 0.3 eV can differ, since a flatter band nearby can outweigh that state.", "The rest of the states lies in shells that aren't named, such as most elements' outer s, or in no orbital, as between the atoms. Most metals' empty p shells aren't projected on, so their neighbours' counts and shares take in part of that weight.", "These states are calculated without spin–orbit coupling, which would split Ir 5d.", "The remaining notes are on the crystal's structure and ground state.", "In an intermetallic compound, boride, carbide or silicide of a transition metal, the gap in r²SCAN can be too wide as well as too narrow."], "values": {"filled_shells": {"V 3d": {"electrons_per_atom": 4.2, "centre_eV": -1.97, "lower_mark_eV": -5.2, "upper_mark_eV": -0.4}, "Ir 5d": {"electrons_per_atom": 8.2, "centre_eV": -3.33, "lower_mark_eV": -5.7, "upper_mark_eV": -1.7}, "Zn 3d": {"electrons_per_atom": 10.0, "centre_eV": -7.63, "lower_mark_eV": -8.1, "upper_mark_eV": -6.8}}, "shares_within_0.3_eV_of_the_valence_band_top_percent": {"V 3d": 64, "Ir 5d": 21, "Zn 3d": 1, "the rest": 13}, "shares_within_0.3_eV_of_the_conduction_band_bottom_percent": {"V 3d": 72, "Ir 5d": 15, "Zn 3d": 1, "the rest": 12}, "shares_of_the_highest_filled_state_percent": {"V 3d": 63, "Ir 5d": 26, "Zn 3d": 1, "the rest": 10}, "shares_of_the_lowest_empty_state_percent": {"V 3d": 98, "Zn 3d": 1, "the rest": 1}}, "structure": {"cell": {"a": 6}, "sites": [["V", "4a", 0, 0, 0], ["Ir", "4c", 0.25, 0.25, 0.25], ["Zn", "4b", 0.5, 0.5, 0.5], ["Zn", "4d", 0.75, 0.75, 0.75]], "relaxed_in": "r²SCAN", "starting_structure": "a calculated one from the Open Quantum Materials Database"}, "ground_state": {"method": "r²SCAN", "program": "our DFT code", "energy_above_hull_meV_per_atom": 74, "magnetic_order": "none"}, "run_times": {"this_property": ["Our DFT code, r²SCAN single point with density of states (4 atoms, 9×9×9 k-mesh, 16×16×16 k-mesh for the density of states): 15 s on 4 vCPUs (Intel Xeon)."]}}